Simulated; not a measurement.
{"formula": "FeCoRuAl", "space_group": "F-43m", "property": "optical response and colour of a metal", "method": {"name": "r²SCAN", "program": "dft", "known_error": "In our tests on 21 metals, its reflectance near 633 nm missed the measured one by 4 percentage points in the median, but by 19 to 28 in copper, TiN and AuAl₂, and in an earlier test by 38 in VN."}, "notes": ["The spectrum is that of independent particles, without local fields or spin–orbit coupling. The free electrons' damping isn't calculated, but taken as 0.1 eV. The transitions between bands are smeared by 0.1 eV, and their lifetimes, which would smooth peaks and dips, are left out.", "A reflectance is a flat surface's at normal incidence, and the colour is that of its mirror reflection in daylight. They and ε are means over polarisations. The film is free-standing and has that mean ε, and the sunlight is AM1.5G. The sphere is far smaller than the wavelength, and a value for a range is a mean over photon energy. The dip is the lowest clear local minimum from 390 to 750 nm, and its place is only rough.", "These are the figures of the magnetic order that is given, and can change much with that order. The plasma energy and colour can be far off if the moments are false.", "The lowest plasmon is taken as the first energy at which ε₁ rises through zero with an ε₂ under 2, or under 5 if that zero is sharp. The strongest peak of energy loss can lie far higher. Over 8 eV ε₁ often grazes zero, so the plasmon can be many eV wide, and another zero could have counted. Its energy hasn't been tested against measurement.", "The remaining notes are on the crystal's structure and ground state.", "r²SCAN puts the magnetic metals Cr, Fe and Co too low in energy beside many of their compounds, so one that has been made can seem unstable, most of all where that element is among its competing phases.", "r²SCAN can give a metal moments that are too large, or that the real one lacks, and can choose the wrong order."], "structure": {"cell": {"a": 5.831}, "sites": [["Fe", "4a", 0, 0, 0], ["Co", "4c", 0.25, 0.25, 0.25], ["Ru", "4d", 0.75, 0.75, 0.75], ["Al", "4b", 0.5, 0.5, 0.5]], "relaxed_in": "r²SCAN", "starting_structure": "a calculated one from the Open Quantum Materials Database"}, "values": {"unscreened_plasma_energy_of_free_electrons_eV": 4.1, "lowest_plasmon_eV": 19.06, "interband_onset_eV": null, "reflectance_percent": {"450 nm": 56, "550 nm": 62, "633 nm": 58, "650 nm": 57}, "permittivity_at_633_nm": {"ε1": 19, "ε2": 35}, "dip_in_reflectance": {"wavelength_nm": 440, "reflectance_percent": 56}, "interband_ε2": {"0.5 eV": 19, "0.75 eV": 20, "1 eV": 17, "1.25 eV": 19, "1.5 eV": 19, "2 eV": 36, "3 eV": 22, "5 eV": 7.1}, "colour_CIELAB": {"L*": 82, "a*": -4, "b*": 2, "C*": 5}, "sunlight_absorbed_by_an_opaque_piece_percent": 44, "daylight_through_a_10_nm_film_percent": 11, "absorption_of_a_small_sphere_in_water_um2_per_um3": {"400 to 700 nm": 9.1, "700 to 1350 nm": 3.7}, "mean_interband_ε2_from_800_to_2500_nm": 19}, "ground_state": {"method": "r²SCAN", "program": "dft", "energy_above_hull_meV_per_atom": 103, "magnetic_order": "ferromagnetic"}, "notes_on_the_results": {"notes": ["The mean ε₁ first rises through zero at 0.78 eV, but with an ε₂ of 22 that is too damped to count as a plasmon. The lowest zero that is sharp, or has little loss, is the plasmon at 19.06 eV.", "Up to 8 eV, the mean ε₂ of the transitions between bands has local peaks of 24 at 0.6 eV and 39 at 2.2 eV. It is already over 1 at 0.3 eV, the lowest energy that is looked at, so no onset is given. A clear window, in which it stays under 1 just above the plasmon, is looked for only where the plasmon lies under 5 eV.", "The absorption of a small sphere of it in water has no strong, clear peak between 0.5 and 5 eV, but rises to 72 μm² per μm³ by 5 eV. The sphere's plasmon needs ε₁ near −3.5 and a small ε₂."]}, "run_times": {"this_property": ["r²SCAN single point with independent-particle optics (4 atoms, 16×16×16 k-mesh, 62 bands, k·p interpolation between the k-points, spin-polarised): 1.9 min on 4 vCPUs (Intel Xeon)."]}}